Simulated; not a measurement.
{"formula": "Pb(OH)Cl", "space_group": "C2/m", "property": "refractive index and optical absorption", "method": {"name": "r²SCAN+rVV10 by independent particles, moved to HSE06's gap, without excitons, local fields, phonons or spin–orbit coupling", "program": "dft", "known_error": "In our tests on 54 crystals with direct gaps over 1.2 eV, it missed the refractive index measured below the gap by 3% on average, while Abbe numbers were about a quarter too high, and absorption near the edge was often only half the measured."}, "notes": ["Local fields would lower the index and the absorption most for light polarised perpendicular to its layers. In our tests on four layered semiconductors, that index less the one within the layers was 0.2 to 0.6 too high, so a large birefringence may be half the real one, and a small one many times too small or of the wrong sign. If p, d or f levels of Pb form a band edge, spin–orbit coupling mixes them, which can shrink the spread between polarisations.", "The onsets share the error of HSE06's gap. In our tests on ten halides of Tl or Pb, HSE06 without spin–orbit coupling missed the measured gap by 0.3 eV on average, either way.", "In our tests on five halides of Tl or Pb, HSE06's gap with the coupling was 0.4 to 1.0 eV narrower than the measured one.", "Coordinates of k are in the reciprocal axes of the conventional cell.", "The remaining notes are on the crystal's structure and ground state.", "The gap in r²SCAN+rVV10 is typically 20 to 30% too narrow, by our tests.", "With spin–orbit coupling a gap in r²SCAN+rVV10 is usually too narrow, so it needn't be nearer the real one than the gap without."], "caution": "Some of these results are doubtful; see the notes after them.", "structure": {"cell": {"a": 10.811, "b": 3.996, "c": 7.202, "beta": 117.46}, "sites": [["Pb", "4i", 0.1716, 0, 0.2379], ["O", "4i", 0.2002, 0, 0.5875], ["H", "4i", 0.1177, 0, 0.6078], ["Cl", "4i", 0.4334, 0, 0.1928]], "relaxed_in": "r²SCAN+rVV10", "starting_structure": "a measured one from the Crystallography Open Database"}, "values": {"refractive_index_at_long_wavelengths": 2.09, "electronic_permittivity": 4.36, "refractive_index_at_589_nm": 2.16, "refractive_index_at_589_nm_by_polarisation": {"nearly perpendicular to the ab plane": 2.08, "along b": 2.15, "at 3° from a": 2.25}, "birefringence_at_long_wavelengths": 0.145, "birefringence_at_589_nm": 0.173, "abbe_number": 21, "onset_of_direct_absorption_at_1_per_μm_eV": 3.8, "onset_above_band_gap_eV": 0.02, "onset_of_direct_absorption_at_10_per_μm_eV": 4.82, "direct_absorption_at_589_nm_per_μm": 0, "efficiency_of_an_ideal_solar_cell_0.5_μm_thick_by_direct_absorption_percent": 0.3}, "ground_state": {"method": "r²SCAN+rVV10", "program": "dft", "energy_above_hull_meV_per_atom": 0, "magnetic_order": "none"}, "notes_on_the_results": {"notes": ["Every transition is moved up by 0.53 eV, which makes the least direct gap 3.78 eV, as in HSE06. That is also its band gap.", "The transition across r²SCAN+rVV10's least direct gap, at a point near k = (1.03, 0, −0.35), is allowed: its Kane energy 2|p|²/m is 1.66 eV, as a mean over polarisations.", "Some polarisation reaches 1 per μm at 3.78 eV, and at 4.88 eV all of them do, a spread of 1.09 eV. The first polarisation lies nearly perpendicular to the bc plane and the last along b, 90° apart.", "Up to 11 eV, the mean ε₂, smoothed, has peaks of 7.5 at 6.5 eV and 6.2 at 8.1 eV.", "Spin–orbit coupling, which is left out, narrows the least direct gap by 0.29 eV, and may move the onsets by as much."]}, "run_times": {"this_property": ["HSE06 single point with band energies (8 atoms, 36 k-points, bands at 4 k-points): 11 s on 16 vCPUs (AMD EPYC).", "r²SCAN+rVV10 single point with independent-particle optics, 2 runs (8 atoms, 108 k-points): 14 s (1 k-point for the optics, 15 empty bands) and 3.8 min (29 empty bands) on 4 vCPUs (AMD EPYC).", "Together these used 19 vCPU-minutes."]}}